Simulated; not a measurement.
{"material": "amorphous Al₀.₈Y₀.₂O₁.₂₉N₀.₁₄ on 4H-SiC", "family": "amorphous insulators on GaN and silicon carbide", "design": {"channel": "4H-SiC", "host": "Al", "guest": "Y", "share": 0.2, "nitrogen": 0.1}, "what": "one periodic stack of amorphous Al₀.₈Y₀.₂O₁.₂₉N₀.₁₄ and 4H-SiC(0001), with two interfaces", "formula": "Al36Y9C120H24N7O69Si120", "method": "Quenched from the melt with the learned potential PET-MAD, and partly relaxed in r²SCAN with the channel's inner planes held. The barriers use this stack's line-up, HSE06 edges for the channel, and dielectric-dependent PBE0 edges for the vibrating glass. The channel is two mirrored halves, whose backs are capped with hydrogen and face each other across a gap.", "check_against_measurements": {"summary": "Barriers for holes were compared with 18 photoemission values from three groups, mostly of simple oxides on GaN. A change of insulator within one group's values was 0.63 eV off, against 1.03 eV for predicting no change, but among the metal oxides alone it was hardly better than predicting no change. Barriers for electrons failed the same check (1.6 eV off, no better than no change), and oxynitrides, the interface's own dipole and the other properties are unchecked.", "properties": {"barrier for holes": {"bar": "missed, with an error in a change of 0.63 eV, where 0.5 was allowed and predicting no change gives 1.03", "least_change_taken_as_resolved": "0.65 eV"}}, "failed": {"barrier for electrons": "an error in a change of 1.63 eV, against a bar of 0.50 and 1.60 for predicting no change"}}, "known_limit": "Against 12 measured cases on GaN and SiC, ten of this method's conduction edges were within about 0.8 eV, as often high as low. MgO's was about 3 eV too low, and that of an oxide of Al and Ti 1.5 eV too high. So a change in the barrier for electrons between insulators was no better than predicting none.", "caveats": ["By our own rule, a cell is partly crystallised if its cations' strongest Bragg peak is over half a perfect crystal's. Glassy ones have 0.15 to 0.4 of it, and some lie between.", "The hybrid's gaps of these glasses can miss those of real films by about 2 eV either way. Silica's is 9.9 eV against a measured 8.9 (Afanas'ev and Stesmans, 2000), and MgO's barriers on GaN are 2.3 eV for holes and 0.1 for electrons, against a measured 1.2 and 2.8 (Supardan and colleagues, 2019)."], "against_photoemission": "This very pair wasn't compared. In the check's Al₂O₃ on 4H-SiC, the insulator's conduction edge over the channel's valence edge is 0.82 eV below one group's measured value, and the barrier for holes is 0.71 eV above one group's measured value. Nitrogen moves the valence edge, and this design may miss by another amount.", "quench_ps": 13.8, "partly_crystallised": false, "strongest_bragg_peak_of_the_cations": 0.228, "barriers_ev": {"electrons": 0.763, "holes": 2.194}, "r2scan_gap_at_one_k_point_ev": 2.715, "largest_force_left_ev_angstrom": 0.048, "structure_from_learned_potential": {"lattice_angstrom": [[9.228, 5.328, 0.0], [-9.228, 5.328, 0.0], [0.0, 0.0, 45.183]], "sites_fractional": [["Si", 0.9983, 0.5056, 0.6053], ["Si", 0.1703, 0.836, 0.6045], ["Si", 0.0033, 0.9977, 0.6081], ["Si", 0.1674, 0.3382, 0.6103], ["Si", 0.3321, 0.6714, 0.6067], ["Si", 0.3333, 0.1675, 0.607], ["Si", 0.5035, 0.5037, 0.6068], ["Si", 0.6623, 0.8347, 0.6052], ["Si", 0.5047, 0.0072, 0.6077], ["Si", 0.6709, 0.3376, 0.6074], ["Si", 0.8356, 0.6709, 0.6046], ["Si", 0.8363, 0.1734, 0.6075], ["C", 0.166, 0.6679, 0.5913], ["C", 0.3369, 0.0041, 0.5923], ["C", 0.1661, 0.1697, 0.5946], ["C", 0.3346, 0.5019, 0.5943], ["C", 0.5002, 0.8386, 0.5922], ["C", 0.502, 0.3357, 0.5938], ["C", 0.6678, 0.6705, 0.5921], ["C", 0.8357, 0.0028, 0.5947], ["C", 0.6704, 0.172, 0.593], ["C", 0.8318, 0.5028, 0.5919], ["C", 0.0022, 0.8357, 0.5918], ["C", 0.0026, 0.3381, 0.5937], ["Si", 0.1666, 0.6666, 0.5503], ["Si", 0.3344, 0.0008, 0.5508], ["Si", 0.1664, 0.1674, 0.5518], ["Si", 0.333, 0.4996, 0.5517], ["Si", 0.4997, 0.8344, 0.5507], ["Si", 0.5003, 0.3335, 0.5513], ["Si", 0.6663, 0.6671, 0.5504], ["Si", 0.834, 0.0008, 0.5515], ["Si", 0.6672, 0.1676, 0.5511], ["Si", 0.8328, 0.5001, 0.5504], ["Si", 0.0004, 0.834, 0.5503], ["Si", 0.0009, 0.3341, 0.5514], ["C", 0.1667, 0.5, 0.537], ["C", 0.3333, 0.8333, 0.537], ["C", 0.1667, 1.0, 0.537], ["C", 0.3333, 0.3333, 0.537], ["C", 0.5, 0.6667, 0.537], ["C", 0.5, 0.1667, 0.537], ["C", 0.6667, 0.5, 0.537], ["C", 0.8333, 0.8333, 0.537], ["C", 0.6667, 1.0, 0.537], ["C", 0.8333, 0.3333, 0.537], ["C", 0.0, 0.6667, 0.537], ["C", 0.0, 0.1667, 0.537], ["Si", 0.1667, 0.5, 0.4951], ["Si", 0.3333, 0.8333, 0.4951], ["Si", 0.1667, 1.0, 0.4951], ["Si", 0.3333, 0.3333, 0.4951], ["Si", 0.5, 0.6667, 0.4951], ["Si", 0.5, 0.1667, 0.4951], ["Si", 0.6667, 0.5, 0.4951], ["Si", 0.8333, 0.8333, 0.4951], ["Si", 0.6667, 1.0, 0.4951], ["Si", 0.8333, 0.3333, 0.4951], ["Si", 0.0, 0.6667, 0.4951], ["Si", 0.0, 0.1667, 0.4951], ["C", 0.1667, 0.6667, 0.4811], ["C", 0.3333, 0.0, 0.4811], ["C", 0.1667, 0.1667, 0.4811], ["C", 0.3333, 0.5, 0.4811], ["C", 0.5, 0.8333, 0.4811], ["C", 0.5, 0.3333, 0.4811], ["C", 0.6667, 0.6667, 0.4811], ["C", 0.8333, 0.0, 0.4811], ["C", 0.6667, 0.1667, 0.4811], ["C", 0.8333, 0.5, 0.4811], ["C", 0.0, 0.8333, 0.4811], ["C", 0.0, 0.3333, 0.4811], ["Si", 0.1667, 0.6667, 0.4393], ["Si", 0.3333, 0.0, 0.4393], ["Si", 0.1667, 0.1667, 0.4393], ["Si", 0.3333, 0.5, 0.4393], ["Si", 0.5, 0.8333, 0.4393], ["Si", 0.5, 0.3333, 0.4393], ["Si", 0.6667, 0.6667, 0.4393], ["Si", 0.8333, 0.0, 0.4393], ["Si", 0.6667, 0.1667, 0.4393], ["Si", 0.8333, 0.5, 0.4393], ["Si", 0.0, 0.8333, 0.4393], ["Si", 0.0, 0.3333, 0.4393], ["C", 1.0, 0.5, 0.4255], ["C", 0.1667, 0.8333, 0.4255], ["C", 0.0, 0.0, 0.4255], ["C", 0.1667, 0.3333, 0.4255], ["C", 0.3333, 0.6667, 0.4255], ["C", 0.3333, 0.1667, 0.4255], ["C", 0.5, 0.5, 0.4255], ["C", 0.6667, 0.8333, 0.4255], ["C", 0.5, 1.0, 0.4255], ["C", 0.6667, 0.3333, 0.4255], ["C", 0.8333, 0.6667, 0.4255], ["C", 0.8333, 0.1667, 0.4255], ["Si", 1.0, 0.5, 0.3836], ["Si", 0.1667, 0.8333, 0.3836], ["Si", 0.0, 0.0, 0.3836], ["Si", 0.1667, 0.3333, 0.3836], ["Si", 0.3333, 0.6667, 0.3836], ["Si", 0.3333, 0.1667, 0.3836], ["Si", 0.5, 0.5, 0.3836], ["Si", 0.6667, 0.8333, 0.3836], ["Si", 0.5, 1.0, 0.3836], ["Si", 0.6667, 0.3333, 0.3836], ["Si", 0.8333, 0.6667, 0.3836], ["Si", 0.8333, 0.1667, 0.3836], ["C", 0.1667, 0.6667, 0.3697], ["C", 0.3333, 0.0, 0.3697], ["C", 0.1667, 0.1667, 0.3697], ["C", 0.3333, 0.5, 0.3697], ["C", 0.5, 0.8333, 0.3697], ["C", 0.5, 0.3333, 0.3697], ["C", 0.6667, 0.6667, 0.3697], ["C", 0.8333, 0.0, 0.3697], ["C", 0.6667, 0.1667, 0.3697], ["C", 0.8333, 0.5, 0.3697], ["C", 0.0, 0.8333, 0.3697], ["C", 0.0, 0.3333, 0.3697], ["H", 0.1667, 0.6667, 0.346], ["H", 0.3333, 0.0, 0.346], ["H", 0.1667, 0.1667, 0.346], ["H", 0.3333, 0.5, 0.346], ["H", 0.5, 0.8333, 0.346], ["H", 0.5, 0.3333, 0.346], ["H", 0.6667, 0.6667, 0.346], ["H", 0.8333, 0.0, 0.346], ["H", 0.6667, 0.1667, 0.346], ["H", 0.8333, 0.5, 0.346], ["H", 0.0, 0.8333, 0.346], ["H", 0.0, 0.3333, 0.346], ["Si", 0.9973, 0.5006, 0.0006], ["Si", 0.1585, 0.8352, 0.9968], ["Si", 0.9996, 0.0025, 0.0024], ["Si", 0.1708, 0.3434, 0.0014], ["Si", 0.3347, 0.6678, 0.0018], ["Si", 0.3333, 0.171, 0.9989], ["Si", 0.5019, 0.5007, 0.9994], ["Si", 0.6667, 0.8353, 0.9991], ["Si", 0.5018, 0.0016, 0.9966], ["Si", 0.6636, 0.3296, 0.0007], ["Si", 0.8291, 0.6667, 0.0008], ["Si", 0.8356, 0.1664, 0.0014], ["C", 0.1659, 0.6705, 0.0127], ["C", 0.3317, 0.0014, 0.0106], ["C", 0.1684, 0.1715, 0.0137], ["C", 0.3368, 0.5031, 0.0149], ["C", 0.5007, 0.8365, 0.0134], ["C", 0.4986, 0.3331, 0.0139], ["C", 0.6636, 0.6683, 0.0138], ["C", 0.8321, 0.9991, 0.0146], ["C", 0.6669, 0.1655, 0.0137], ["C", 0.8296, 0.4988, 0.014], ["C", 0.9979, 0.8346, 0.0144], ["C", 0.0009, 0.3351, 0.0144], ["Si", 0.1666, 0.6682, 0.0552], ["Si", 0.3332, 0.0001, 0.0543], ["Si", 0.1676, 0.1677, 0.0559], ["Si", 0.3343, 0.5006, 0.0563], ["Si", 0.5005, 0.8344, 0.0554], ["Si", 0.4996, 0.333, 0.0557], ["Si", 0.6657, 0.667, 0.0556], ["Si", 0.8325, 0.9991, 0.0562], ["Si", 0.6662, 0.166, 0.0556], ["Si", 0.8325, 0.4995, 0.0558], ["Si", 1.0, 0.8334, 0.0559], ["Si", 0.0001, 0.3337, 0.0561], ["C", 0.1667, 0.5, 0.0695], ["C", 0.3333, 0.8333, 0.0695], ["C", 0.1667, 1.0, 0.0695], ["C", 0.3333, 0.3333, 0.0695], ["C", 0.5, 0.6667, 0.0695], ["C", 0.5, 0.1667, 0.0695], ["C", 0.6667, 0.5, 0.0695], ["C", 0.8333, 0.8333, 0.0695], ["C", 0.6667, 1.0, 0.0695], ["C", 0.8333, 0.3333, 0.0695], ["C", 0.0, 0.6667, 0.0695], ["C", 0.0, 0.1667, 0.0695], ["Si", 0.1667, 0.5, 0.1115], ["Si", 0.3333, 0.8333, 0.1115], ["Si", 0.1667, 1.0, 0.1115], ["Si", 0.3333, 0.3333, 0.1115], ["Si", 0.5, 0.6667, 0.1115], ["Si", 0.5, 0.1667, 0.1115], ["Si", 0.6667, 0.5, 0.1115], ["Si", 0.8333, 0.8333, 0.1115], ["Si", 0.6667, 1.0, 0.1115], ["Si", 0.8333, 0.3333, 0.1115], ["Si", 0.0, 0.6667, 0.1115], ["Si", 0.0, 0.1667, 0.1115], ["C", 0.1667, 0.6667, 0.1254], ["C", 0.3333, 0.0, 0.1254], ["C", 0.1667, 0.1667, 0.1254], ["C", 0.3333, 0.5, 0.1254], ["C", 0.5, 0.8333, 0.1254], ["C", 0.5, 0.3333, 0.1254], ["C", 0.6667, 0.6667, 0.1254], ["C", 0.8333, 0.0, 0.1254], ["C", 0.6667, 0.1667, 0.1254], ["C", 0.8333, 0.5, 0.1254], ["C", 0.0, 0.8333, 0.1254], ["C", 0.0, 0.3333, 0.1254], ["Si", 0.1667, 0.6667, 0.1672], ["Si", 0.3333, 0.0, 0.1672], ["Si", 0.1667, 0.1667, 0.1672], ["Si", 0.3333, 0.5, 0.1672], ["Si", 0.5, 0.8333, 0.1672], ["Si", 0.5, 0.3333, 0.1672], ["Si", 0.6667, 0.6667, 0.1672], ["Si", 0.8333, 0.0, 0.1672], ["Si", 0.6667, 0.1667, 0.1672], ["Si", 0.8333, 0.5, 0.1672], ["Si", 0.0, 0.8333, 0.1672], ["Si", 0.0, 0.3333, 0.1672], ["C", 1.0, 0.5, 0.181], ["C", 0.1667, 0.8333, 0.181], ["C", 0.0, 0.0, 0.181], ["C", 0.1667, 0.3333, 0.181], ["C", 0.3333, 0.6667, 0.181], ["C", 0.3333, 0.1667, 0.181], ["C", 0.5, 0.5, 0.181], ["C", 0.6667, 0.8333, 0.181], ["C", 0.5, 1.0, 0.181], ["C", 0.6667, 0.3333, 0.181], ["C", 0.8333, 0.6667, 0.181], ["C", 0.8333, 0.1667, 0.181], ["Si", 1.0, 0.5, 0.2229], ["Si", 0.1667, 0.8333, 0.2229], ["Si", 0.0, 0.0, 0.2229], ["Si", 0.1667, 0.3333, 0.2229], ["Si", 0.3333, 0.6667, 0.2229], ["Si", 0.3333, 0.1667, 0.2229], ["Si", 0.5, 0.5, 0.2229], ["Si", 0.6667, 0.8333, 0.2229], ["Si", 0.5, 1.0, 0.2229], ["Si", 0.6667, 0.3333, 0.2229], ["Si", 0.8333, 0.6667, 0.2229], ["Si", 0.8333, 0.1667, 0.2229], ["C", 0.1667, 0.6667, 0.2369], ["C", 0.3333, 0.0, 0.2369], ["C", 0.1667, 0.1667, 0.2369], ["C", 0.3333, 0.5, 0.2369], ["C", 0.5, 0.8333, 0.2369], ["C", 0.5, 0.3333, 0.2369], ["C", 0.6667, 0.6667, 0.2369], ["C", 0.8333, 0.0, 0.2369], ["C", 0.6667, 0.1667, 0.2369], ["C", 0.8333, 0.5, 0.2369], ["C", 0.0, 0.8333, 0.2369], ["C", 0.0, 0.3333, 0.2369], ["H", 0.1667, 0.6667, 0.2605], ["H", 0.3333, 0.0, 0.2605], ["H", 0.1667, 0.1667, 0.2605], ["H", 0.3333, 0.5, 0.2605], ["H", 0.5, 0.8333, 0.2605], ["H", 0.5, 0.3333, 0.2605], ["H", 0.6667, 0.6667, 0.2605], ["H", 0.8333, 0.0, 0.2605], ["H", 0.6667, 0.1667, 0.2605], ["H", 0.8333, 0.5, 0.2605], ["H", 0.0, 0.8333, 0.2605], ["H", 0.0, 0.3333, 0.2605], ["Al", 0.583, 0.3783, 0.7723], ["Al", 0.5947, 0.8113, 0.849], ["O", 0.9512, 0.2709, 0.8716], ["N", 0.6687, 0.553, 0.7926], ["O", 0.1598, 0.3381, 0.6466], ["O", 0.0069, 0.0251, 0.9656], ["O", 0.5046, 0.4861, 0.9634], ["O", 0.5014, 0.2377, 0.6897], ["O", 0.1883, 0.3574, 0.9645], ["O", 0.058, 0.9915, 0.6993], ["O", 0.3273, 0.1956, 0.9606], ["Al", 0.7, 0.3331, 0.8891], ["O", 0.8791, 0.2878, 0.8081], ["Al", 0.9625, 0.4736, 0.9285], ["O", 0.9081, 0.3036, 0.7473], ["O", 0.6696, 0.8491, 0.962], ["Al", 0.3105, 0.704, 0.8794], ["O", 0.8401, 0.1837, 0.644], ["O", 0.7463, 0.8322, 0.6918], ["O", 0.3209, 0.4173, 0.9104], ["O", 0.5641, 0.345, 0.9081], ["O", 0.9622, 0.6381, 0.9169], ["Al", 0.9094, 0.4488, 0.7282], ["O", 0.3678, 0.3958, 0.6924], ["O", 0.7773, 0.9636, 0.8607], ["Al", 0.1125, 0.3043, 0.8925], ["O", 0.7978, 0.3112, 0.9191], ["Al", 0.9595, 0.7709, 0.941], ["Y", 0.6798, 0.5407, 0.8416], ["N", 0.8317, 0.4771, 0.8643], ["Y", 0.2514, 0.7738, 0.7208], ["Al", 0.1516, 0.648, 0.6606], ["Al", 0.4173, 0.4982, 0.8757], ["O", 0.6388, 0.8151, 0.6422], ["O", 0.0879, 0.2176, 0.7777], ["Al", 0.2286, 0.1741, 0.7799], ["O", 0.6296, 0.7331, 0.7475], ["O", 0.8769, 0.8628, 0.9187], ["Al", 0.012, 0.2232, 0.743], ["Y", 0.1686, 0.8826, 0.8312], ["N", 0.6929, 0.5627, 0.6904], ["N", 0.5195, 0.0001, 0.9587], ["O", 0.9269, 0.7837, 0.8628], ["O", 0.4109, 0.9682, 0.8172], ["O", 0.6427, 0.1571, 0.8702], ["O", 0.2765, 0.9678, 0.6908], ["Al", 0.8023, 0.8205, 0.8821], ["O", 0.0421, 0.6638, 0.814], ["O", 0.0052, 0.9765, 0.6445], ["O", 0.8293, 0.6731, 0.6416], ["O", 0.2315, 0.1142, 0.8156], ["Al", 0.6831, 0.7306, 0.7847], ["O", 0.9895, 0.525, 0.6415], ["Al", 0.3037, 0.203, 0.8507], ["O", 0.1681, 0.8329, 0.6406], ["Al", 0.0961, 0.893, 0.6708], ["Al", 0.7368, 0.2333, 0.6697], ["O", 0.3361, 0.1607, 0.6431], ["O", 0.4555, 0.3823, 0.852], ["Y", 0.9119, 0.0697, 0.6797], ["Al", 0.8616, 0.0124, 0.9388], ["O", 0.7342, 0.1094, 0.6963], ["O", 0.0363, 0.1627, 0.9205], ["O", 0.3337, 0.0599, 0.864], ["Al", 0.8543, 0.5539, 0.6704], ["O", 0.5865, 0.2226, 0.787], ["Y", 0.0085, 0.4535, 0.8387], ["O", 0.1258, 0.8367, 0.9614], ["O", 0.8909, 0.0344, 0.738], ["O", 0.4679, 0.86, 0.8636], ["N", 0.6107, 0.6735, 0.8709], ["O", 0.1624, 0.0297, 0.7537], ["O", 0.9942, 0.4945, 0.9654], ["O", 0.0484, 0.6104, 0.7436], ["O", 0.4567, 0.8208, 0.6982], ["O", 0.2884, 0.5482, 0.8612], ["Al", 0.7731, 0.2651, 0.7763], ["O", 0.5322, 0.5177, 0.6433], ["Al", 0.4738, 0.0274, 0.8541], ["Y", 0.8646, 0.0521, 0.8039], ["O", 0.8365, 0.1553, 0.9649], ["Al", 0.216, 0.4163, 0.683], ["Al", 0.9689, 0.6562, 0.8782], ["O", 0.1126, 0.466, 0.9141], ["Al", 0.5054, 0.0276, 0.7838], ["N", 0.5195, 0.017, 0.6462], ["Al", 0.4854, 0.8362, 0.6599], ["Al", 0.6918, 0.1564, 0.9438], ["Al", 0.7251, 0.699, 0.7188], ["Al", 0.9908, 0.9423, 0.7366], ["O", 0.6907, 0.0626, 0.7765], ["O", 0.1004, 0.2661, 0.7085], ["O", 0.4222, 0.9224, 0.7527], ["Al", 0.7859, 0.118, 0.8806], ["O", 0.6391, 0.3029, 0.9642], ["O", 0.3528, 0.6627, 0.9654], ["Y", 0.9139, 0.6506, 0.7756], ["O", 0.1735, 0.2286, 0.8662], ["O", 0.6268, 0.8169, 0.8112], ["O", 0.7315, 0.0371, 0.9163], ["Y", 0.2918, 0.1793, 0.7142], ["Al", 0.5144, 0.3458, 0.9443], ["Al", 0.4968, 0.8266, 0.9452], ["O", 0.1556, 0.7181, 0.8696], ["O", 0.0336, 0.7052, 0.6839], ["Al", 0.6887, 0.6935, 0.6617], ["O", 0.8238, 0.669, 0.9655], ["N", 0.3249, 0.685, 0.6436], ["Al", 0.1599, 0.1909, 0.9487], ["O", 0.8784, 0.8596, 0.7901], ["O", 0.3891, 0.7111, 0.9147], ["O", 0.8918, 0.7561, 0.736], ["O", 0.1777, 0.5568, 0.6924], ["O", 0.6898, 0.3468, 0.6444], ["Al", 0.2796, 0.5261, 0.9349], ["Y", 0.6318, 0.9377, 0.7295], ["Al", 0.5254, 0.4084, 0.6762], ["O", 0.396, 0.2919, 0.7607], ["O", 0.7633, 0.4205, 0.7552], ["O", 0.8437, 0.4031, 0.6917], ["Al", 0.415, 0.0828, 0.6657]]}, "structure_after_r2scan": {"lattice_angstrom": [[9.228, 5.328, 0.0], [-9.228, 5.328, 0.0], [0.0, 0.0, 45.183]], "sites_fractional": [["Si", 0.9973, 0.5019, 0.6049], ["Si", 0.1683, 0.8332, 0.6044], ["Si", 0.0024, 0.9951, 0.6079], ["Si", 0.1669, 0.3352, 0.6098], ["Si", 0.3309, 0.6691, 0.6066], ["Si", 0.333, 0.1653, 0.6069], ["Si", 0.5019, 0.5005, 0.6066], ["Si", 0.6621, 0.8317, 0.6052], ["Si", 0.5046, 0.005, 0.6076], ["Si", 0.6704, 0.3353, 0.6071], ["Si", 0.8349, 0.6682, 0.6046], ["Si", 0.8361, 0.1699, 0.6074], ["C", 0.1648, 0.6655, 0.5911], ["C", 0.336, 0.0014, 0.5924], ["C", 0.1659, 0.1672, 0.5944], ["C", 0.334, 0.5001, 0.5941], ["C", 0.5001, 0.8363, 0.5922], ["C", 0.5013, 0.3333, 0.5936], ["C", 0.667, 0.6677, 0.5921], ["C", 0.8348, 0.9999, 0.5946], ["C", 0.67, 0.1697, 0.5929], ["C", 0.8313, 0.5006, 0.5917], ["C", 0.001, 0.8332, 0.5916], ["C", 0.0019, 0.3352, 0.5935], ["Si", 0.1664, 0.6662, 0.5503], ["Si", 0.3343, 0.0002, 0.5508], ["Si", 0.1663, 0.1669, 0.5518], ["Si", 0.333, 0.4994, 0.5516], ["Si", 0.4997, 0.8341, 0.5508], ["Si", 0.5002, 0.3331, 0.5512], ["Si", 0.6663, 0.6667, 0.5505], ["Si", 0.8338, 0.0002, 0.5515], ["Si", 0.6671, 0.1672, 0.5511], ["Si", 0.8327, 0.4998, 0.5503], ["Si", 0.0002, 0.8335, 0.5504], ["Si", 0.0008, 0.3336, 0.5513], ["C", 0.1667, 0.5, 0.537], ["C", 0.3333, 0.8333, 0.537], ["C", 0.1667, 1.0, 0.537], ["C", 0.3333, 0.3333, 0.537], ["C", 0.5, 0.6667, 0.537], ["C", 0.5, 0.1667, 0.537], ["C", 0.6667, 0.5, 0.537], ["C", 0.8333, 0.8333, 0.537], ["C", 0.6667, 1.0, 0.537], ["C", 0.8333, 0.3333, 0.537], ["C", 0.0, 0.6667, 0.537], ["C", 0.0, 0.1667, 0.537], ["Si", 0.1667, 0.5, 0.4951], ["Si", 0.3333, 0.8333, 0.4951], ["Si", 0.1667, 1.0, 0.4951], ["Si", 0.3333, 0.3333, 0.4951], ["Si", 0.5, 0.6667, 0.4951], ["Si", 0.5, 0.1667, 0.4951], ["Si", 0.6667, 0.5, 0.4951], ["Si", 0.8333, 0.8333, 0.4951], ["Si", 0.6667, 1.0, 0.4951], ["Si", 0.8333, 0.3333, 0.4951], ["Si", 0.0, 0.6667, 0.4951], ["Si", 0.0, 0.1667, 0.4951], ["C", 0.1667, 0.6667, 0.4811], ["C", 0.3333, 0.0, 0.4811], ["C", 0.1667, 0.1667, 0.4811], ["C", 0.3333, 0.5, 0.4811], ["C", 0.5, 0.8333, 0.4811], ["C", 0.5, 0.3333, 0.4811], ["C", 0.6667, 0.6667, 0.4811], ["C", 0.8333, 0.0, 0.4811], ["C", 0.6667, 0.1667, 0.4811], ["C", 0.8333, 0.5, 0.4811], ["C", 0.0, 0.8333, 0.4811], ["C", 0.0, 0.3333, 0.4811], ["Si", 0.1667, 0.6667, 0.4393], ["Si", 0.3333, 0.0, 0.4393], ["Si", 0.1667, 0.1667, 0.4393], ["Si", 0.3333, 0.5, 0.4393], ["Si", 0.5, 0.8333, 0.4393], ["Si", 0.5, 0.3333, 0.4393], ["Si", 0.6667, 0.6667, 0.4393], ["Si", 0.8333, 0.0, 0.4393], ["Si", 0.6667, 0.1667, 0.4393], ["Si", 0.8333, 0.5, 0.4393], ["Si", 0.0, 0.8333, 0.4393], ["Si", 0.0, 0.3333, 0.4393], ["C", 1.0, 0.5, 0.4255], ["C", 0.1667, 0.8333, 0.4255], ["C", 0.0, 0.0, 0.4255], ["C", 0.1667, 0.3333, 0.4255], ["C", 0.3333, 0.6667, 0.4255], ["C", 0.3333, 0.1667, 0.4255], ["C", 0.5, 0.5, 0.4255], ["C", 0.6667, 0.8333, 0.4255], ["C", 0.5, 1.0, 0.4255], ["C", 0.6667, 0.3333, 0.4255], ["C", 0.8333, 0.6667, 0.4255], ["C", 0.8333, 0.1667, 0.4255], ["Si", 1.0, 0.5, 0.3836], ["Si", 0.1667, 0.8333, 0.3836], ["Si", 0.0, 0.0, 0.3836], ["Si", 0.1667, 0.3333, 0.3836], ["Si", 0.3333, 0.6667, 0.3836], ["Si", 0.3333, 0.1667, 0.3836], ["Si", 0.5, 0.5, 0.3836], ["Si", 0.6667, 0.8333, 0.3836], ["Si", 0.5, 1.0, 0.3836], ["Si", 0.6667, 0.3333, 0.3836], ["Si", 0.8333, 0.6667, 0.3836], ["Si", 0.8333, 0.1667, 0.3836], ["C", 0.1667, 0.6667, 0.3697], ["C", 0.3333, 0.0, 0.3697], ["C", 0.1667, 0.1667, 0.3697], ["C", 0.3333, 0.5, 0.3697], ["C", 0.5, 0.8333, 0.3697], ["C", 0.5, 0.3333, 0.3697], ["C", 0.6667, 0.6667, 0.3697], ["C", 0.8333, 0.0, 0.3697], ["C", 0.6667, 0.1667, 0.3697], ["C", 0.8333, 0.5, 0.3697], ["C", 0.0, 0.8333, 0.3697], ["C", 0.0, 0.3333, 0.3697], ["H", 0.1667, 0.6667, 0.346], ["H", 0.3333, 0.0, 0.346], ["H", 0.1667, 0.1667, 0.346], ["H", 0.3333, 0.5, 0.346], ["H", 0.5, 0.8333, 0.346], ["H", 0.5, 0.3333, 0.346], ["H", 0.6667, 0.6667, 0.346], ["H", 0.8333, 0.0, 0.346], ["H", 0.6667, 0.1667, 0.346], ["H", 0.8333, 0.5, 0.346], ["H", 0.0, 0.8333, 0.346], ["H", 0.0, 0.3333, 0.346], ["Si", 0.9969, 0.4978, 0.0004], ["Si", 0.158, 0.8321, 0.9968], ["Si", 0.9988, 0.9996, 0.0025], ["Si", 0.1697, 0.3401, 0.0015], ["Si", 0.3338, 0.6642, 0.0017], ["Si", 0.3329, 0.1681, 0.999], ["Si", 0.5018, 0.4977, 0.9993], ["Si", 0.6666, 0.8321, 0.9992], ["Si", 0.5008, 0.9981, 0.9964], ["Si", 0.6635, 0.3274, 0.0006], ["Si", 0.8292, 0.6642, 0.0007], ["Si", 0.8353, 0.1641, 0.0013], ["C", 0.1657, 0.6678, 0.0126], ["C", 0.3314, 0.9988, 0.0105], ["C", 0.1677, 0.1688, 0.0137], ["C", 0.3363, 0.5002, 0.0148], ["C", 0.4999, 0.8334, 0.0133], ["C", 0.4985, 0.3307, 0.014], ["C", 0.6638, 0.6656, 0.0137], ["C", 0.8317, 0.9969, 0.0146], ["C", 0.6666, 0.1632, 0.0136], ["C", 0.8298, 0.4968, 0.0139], ["C", 0.9975, 0.8324, 0.0144], ["C", 0.0004, 0.3328, 0.0144], ["Si", 0.1664, 0.6676, 0.0551], ["Si", 0.3331, 0.9996, 0.0543], ["Si", 0.1675, 0.1673, 0.0559], ["Si", 0.3343, 0.5001, 0.0561], ["Si", 0.5003, 0.8339, 0.0553], ["Si", 0.4995, 0.3327, 0.0557], ["Si", 0.6656, 0.6665, 0.0555], ["Si", 0.8323, 0.9986, 0.0561], ["Si", 0.6662, 0.1656, 0.0554], ["Si", 0.8323, 0.4991, 0.0556], ["Si", 0.9997, 0.8329, 0.0558], ["Si", 1.0, 0.3332, 0.056], ["C", 0.1667, 0.5, 0.0695], ["C", 0.3333, 0.8333, 0.0695], ["C", 0.1667, 1.0, 0.0695], ["C", 0.3333, 0.3333, 0.0695], ["C", 0.5, 0.6667, 0.0695], ["C", 0.5, 0.1667, 0.0695], ["C", 0.6667, 0.5, 0.0695], ["C", 0.8333, 0.8333, 0.0695], ["C", 0.6667, 1.0, 0.0695], ["C", 0.8333, 0.3333, 0.0695], ["C", 0.0, 0.6667, 0.0695], ["C", 0.0, 0.1667, 0.0695], ["Si", 0.1667, 0.5, 0.1115], ["Si", 0.3333, 0.8333, 0.1115], ["Si", 0.1667, 1.0, 0.1115], ["Si", 0.3333, 0.3333, 0.1115], ["Si", 0.5, 0.6667, 0.1115], ["Si", 0.5, 0.1667, 0.1115], ["Si", 0.6667, 0.5, 0.1115], ["Si", 0.8333, 0.8333, 0.1115], ["Si", 0.6667, 1.0, 0.1115], ["Si", 0.8333, 0.3333, 0.1115], ["Si", 0.0, 0.6667, 0.1115], ["Si", 0.0, 0.1667, 0.1115], ["C", 0.1667, 0.6667, 0.1254], ["C", 0.3333, 0.0, 0.1254], ["C", 0.1667, 0.1667, 0.1254], ["C", 0.3333, 0.5, 0.1254], ["C", 0.5, 0.8333, 0.1254], ["C", 0.5, 0.3333, 0.1254], ["C", 0.6667, 0.6667, 0.1254], ["C", 0.8333, 0.0, 0.1254], ["C", 0.6667, 0.1667, 0.1254], ["C", 0.8333, 0.5, 0.1254], ["C", 0.0, 0.8333, 0.1254], ["C", 0.0, 0.3333, 0.1254], ["Si", 0.1667, 0.6667, 0.1672], ["Si", 0.3333, 0.0, 0.1672], ["Si", 0.1667, 0.1667, 0.1672], ["Si", 0.3333, 0.5, 0.1672], ["Si", 0.5, 0.8333, 0.1672], ["Si", 0.5, 0.3333, 0.1672], ["Si", 0.6667, 0.6667, 0.1672], ["Si", 0.8333, 0.0, 0.1672], ["Si", 0.6667, 0.1667, 0.1672], ["Si", 0.8333, 0.5, 0.1672], ["Si", 0.0, 0.8333, 0.1672], ["Si", 0.0, 0.3333, 0.1672], ["C", 1.0, 0.5, 0.181], ["C", 0.1667, 0.8333, 0.181], ["C", 0.0, 0.0, 0.181], ["C", 0.1667, 0.3333, 0.181], ["C", 0.3333, 0.6667, 0.181], ["C", 0.3333, 0.1667, 0.181], ["C", 0.5, 0.5, 0.181], ["C", 0.6667, 0.8333, 0.181], ["C", 0.5, 1.0, 0.181], ["C", 0.6667, 0.3333, 0.181], ["C", 0.8333, 0.6667, 0.181], ["C", 0.8333, 0.1667, 0.181], ["Si", 1.0, 0.5, 0.2229], ["Si", 0.1667, 0.8333, 0.2229], ["Si", 0.0, 0.0, 0.2229], ["Si", 0.1667, 0.3333, 0.2229], ["Si", 0.3333, 0.6667, 0.2229], ["Si", 0.3333, 0.1667, 0.2229], ["Si", 0.5, 0.5, 0.2229], ["Si", 0.6667, 0.8333, 0.2229], ["Si", 0.5, 1.0, 0.2229], ["Si", 0.6667, 0.3333, 0.2229], ["Si", 0.8333, 0.6667, 0.2229], ["Si", 0.8333, 0.1667, 0.2229], ["C", 0.1667, 0.6667, 0.2369], ["C", 0.3333, 0.0, 0.2369], ["C", 0.1667, 0.1667, 0.2369], ["C", 0.3333, 0.5, 0.2369], ["C", 0.5, 0.8333, 0.2369], ["C", 0.5, 0.3333, 0.2369], ["C", 0.6667, 0.6667, 0.2369], ["C", 0.8333, 0.0, 0.2369], ["C", 0.6667, 0.1667, 0.2369], ["C", 0.8333, 0.5, 0.2369], ["C", 0.0, 0.8333, 0.2369], ["C", 0.0, 0.3333, 0.2369], ["H", 0.1667, 0.6667, 0.2605], ["H", 0.3333, 0.0, 0.2605], ["H", 0.1667, 0.1667, 0.2605], ["H", 0.3333, 0.5, 0.2605], ["H", 0.5, 0.8333, 0.2605], ["H", 0.5, 0.3333, 0.2605], ["H", 0.6667, 0.6667, 0.2605], ["H", 0.8333, 0.0, 0.2605], ["H", 0.6667, 0.1667, 0.2605], ["H", 0.8333, 0.5, 0.2605], ["H", 0.0, 0.8333, 0.2605], ["H", 0.0, 0.3333, 0.2605], ["Al", 0.5758, 0.3578, 0.7723], ["Al", 0.591, 0.7946, 0.8494], ["O", 0.9498, 0.2581, 0.8715], ["N", 0.6614, 0.5329, 0.7922], ["O", 0.1597, 0.334, 0.646], ["O", 0.0064, 0.0216, 0.9657], ["O", 0.5047, 0.4813, 0.9633], ["O", 0.4958, 0.2244, 0.69], ["O", 0.1868, 0.352, 0.9645], ["O", 0.0486, 0.9734, 0.6992], ["O", 0.3267, 0.1912, 0.9607], ["Al", 0.6961, 0.3202, 0.8891], ["O", 0.8736, 0.273, 0.8078], ["Al", 0.9617, 0.4635, 0.9285], ["O", 0.8988, 0.2829, 0.7468], ["O", 0.6704, 0.8436, 0.962], ["Al", 0.3087, 0.6898, 0.8795], ["O", 0.838, 0.1754, 0.6439], ["O", 0.7367, 0.8151, 0.6922], ["O", 0.3214, 0.4075, 0.9113], ["O", 0.5605, 0.3329, 0.9082], ["O", 0.961, 0.6276, 0.9169], ["Al", 0.8993, 0.4279, 0.7276], ["O", 0.3613, 0.3801, 0.692], ["O", 0.7748, 0.9497, 0.8606], ["Al", 0.1116, 0.2948, 0.8925], ["O", 0.7962, 0.3021, 0.9191], ["Al", 0.9603, 0.7621, 0.9408], ["Y", 0.68, 0.5301, 0.8413], ["N", 0.829, 0.4635, 0.8642], ["Y", 0.2434, 0.7567, 0.7209], ["Al", 0.1477, 0.6348, 0.6608], ["Al", 0.417, 0.4827, 0.8762], ["O", 0.6382, 0.8097, 0.6423], ["O", 0.0816, 0.1977, 0.777], ["Al", 0.2221, 0.1538, 0.7798], ["O", 0.622, 0.7144, 0.7474], ["O", 0.8784, 0.8547, 0.9186], ["Al", 0.0049, 0.205, 0.7426], ["Y", 0.1642, 0.8662, 0.8314], ["N", 0.6877, 0.5475, 0.6898], ["N", 0.5191, 0.9935, 0.9585], ["O", 0.925, 0.77, 0.8627], ["O", 0.4066, 0.9511, 0.8174], ["O", 0.641, 0.144, 0.8698], ["O", 0.2704, 0.9562, 0.6906], ["Al", 0.8011, 0.8076, 0.8823], ["O", 0.0367, 0.649, 0.8134], ["O", 0.003, 0.9717, 0.6443], ["O", 0.8271, 0.6664, 0.6416], ["O", 0.2255, 0.0977, 0.8159], ["Al", 0.6753, 0.7101, 0.7844], ["O", 0.987, 0.5166, 0.6411], ["Al", 0.3021, 0.1889, 0.8509], ["O", 0.1648, 0.8288, 0.6404], ["Al", 0.0888, 0.8781, 0.6709], ["Al", 0.7265, 0.2152, 0.6689], ["O", 0.339, 0.1591, 0.6429], ["O", 0.456, 0.3684, 0.8519], ["Y", 0.9026, 0.0529, 0.6795], ["Al", 0.8612, 0.0037, 0.9389], ["O", 0.7254, 0.0915, 0.6957], ["O", 0.0361, 0.1548, 0.9204], ["O", 0.3309, 0.0453, 0.864], ["Al", 0.8471, 0.536, 0.6693], ["O", 0.5798, 0.2024, 0.7865], ["Y", 0.0038, 0.4385, 0.8382], ["O", 0.1254, 0.8313, 0.9614], ["O", 0.8842, 0.0165, 0.7377], ["O", 0.4656, 0.8455, 0.8635], ["N", 0.6101, 0.6595, 0.8716], ["O", 0.1551, 0.0087, 0.7537], ["O", 0.9935, 0.4889, 0.9653], ["O", 0.0398, 0.5889, 0.7431], ["O", 0.4501, 0.8095, 0.6979], ["O", 0.2916, 0.5359, 0.8615], ["Al", 0.766, 0.2457, 0.776], ["O", 0.5282, 0.5105, 0.6432], ["Al", 0.4705, 0.0122, 0.8543], ["Y", 0.8575, 0.0304, 0.8032], ["O", 0.8362, 0.1509, 0.9648], ["Al", 0.2098, 0.4004, 0.6829], ["Al", 0.967, 0.6425, 0.8782], ["O", 0.1126, 0.457, 0.9139], ["Al", 0.499, 0.0077, 0.7839], ["N", 0.5214, 0.0149, 0.6464], ["Al", 0.4843, 0.831, 0.66], ["Al", 0.6907, 0.1481, 0.9438], ["Al", 0.7169, 0.68, 0.7186], ["Al", 0.9834, 0.9235, 0.7366], ["O", 0.6842, 0.0429, 0.7765], ["O", 0.0938, 0.2491, 0.708], ["O", 0.4148, 0.9023, 0.7529], ["Al", 0.7843, 0.1048, 0.8803], ["O", 0.6374, 0.2982, 0.9643], ["O", 0.3525, 0.6574, 0.9654], ["Y", 0.907, 0.6314, 0.775], ["O", 0.1776, 0.2218, 0.8667], ["O", 0.6229, 0.7977, 0.8114], ["O", 0.7317, 0.0278, 0.9162], ["Y", 0.2846, 0.1643, 0.7141], ["Al", 0.5125, 0.3395, 0.9444], ["Al", 0.4971, 0.8201, 0.9452], ["O", 0.153, 0.7024, 0.8691], ["O", 0.0295, 0.6906, 0.6835], ["Al", 0.6832, 0.6809, 0.6616], ["O", 0.8242, 0.6651, 0.9653], ["N", 0.3226, 0.6839, 0.6433], ["Al", 0.1597, 0.1859, 0.9487], ["O", 0.8713, 0.8398, 0.7896], ["O", 0.3893, 0.7025, 0.9148], ["O", 0.8841, 0.7374, 0.7356], ["O", 0.1752, 0.5425, 0.6921], ["O", 0.6894, 0.3433, 0.6442], ["Al", 0.2797, 0.5181, 0.9353], ["Y", 0.6243, 0.9195, 0.7293], ["Al", 0.5191, 0.3941, 0.6756], ["O", 0.3891, 0.2714, 0.7604], ["O", 0.7542, 0.3999, 0.7545], ["O", 0.8372, 0.3858, 0.691], ["Al", 0.4081, 0.072, 0.6655]]}, "definitions": "The barrier for holes is the channel's valence edge less the insulator's, and that for electrons is the insulator's conduction edge less the channel's. By our own rule, the glass's valence edge passes over one filled level for every 20 anions, which in oxides usually puts it 0.2 to 0.7 eV under the highest, and with nitrogen can put it further. Its conduction edge passes over up to as many empty levels that are spread over fewer than ten atoms.", "run_times": ["r²SCAN and HSE06 on the channel's crystal (8 atoms): 8 s on 16 vCPUs (Intel Xeon).", "melt, quench and vibrations of the glass with PET-MAD, 6 runs (119 atoms): 2,649 to 3,465 s each on 4 vCPUs (AMD EPYC).", "r²SCAN relaxation of the glass in the DFT code, 6 runs (119 atoms): 105 to 296 s each on 16 vCPUs (AMD EPYC, Intel Xeon).", "levels of the glass in the DFT code, once with HSE06 and twice with dielectric-dependent PBE0, 6 runs (119 atoms): 175 to 276 s each on 16 vCPUs (AMD EPYC, Intel Xeon).", "melt and quench of the insulator on the channel with PET-MAD, 10 runs (289 atoms): 666 to 1,833 s each on 16 vCPUs (AMD EPYC, Intel Xeon).", "r²SCAN relaxation of the stack in the DFT code, 10 runs (385 atoms): 175 to 347 s each on 16 vCPUs (Intel Xeon)."]}